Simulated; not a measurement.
{"formula": "Mg2Sn2Bi", "space_group": "P2_1/m", "property": "relaxed structure and formation energy", "method": {"name": "r²SCAN+rVV10", "program": "dft"}, "notes": ["A learned potential took the relaxation's first steps, and DFT finished it. No distortion of lower symmetry was looked for, except any that an order of spins or orbitals brings, so the crystal may be unstable against one.", "The values with spin–orbit coupling rest on a further run, with no atom moved. All the others leave it out.", "The hull is built from a list of measured and predicted phases of these elements, in the same method. Most of those were relaxed by a learned potential and then loosely by DFT, which in a few left the potential's cell as it was.", "Without spin–orbit coupling, which lowers free atoms of Tl, Pb, Bi and Po, the cohesive energy is too high.", "The states at the Fermi level are averaged over about 0.1 eV.", "A label such as Mg1 counts that element's sites, in the structure's order.", "The formation energy is relative to hcp Mg, grey Sn and rhombohedral Bi.", "Our list of phases has no other structure of this formula, so none was compared."], "structure": {"cell": {"a": 6.506, "b": 4.549, "c": 8.893, "beta": 95.3}, "sites": [["Mg", "2e", 0.0313, 0.25, 0.2554], ["Mg", "2e", 0.6591, 0.25, 0.5856], ["Sn", "2e", 0.1806, 0.25, 0.5934], ["Sn", "2e", 0.5321, 0.25, 0.2217], ["Bi", "2e", 0.7986, 0.25, 0.9342]], "relaxed_in": "r²SCAN+rVV10", "before_relaxation": {"source": "a calculated one from the Alexandria database", "space_group": "P2_1/m", "cell": {"a": 6.563, "b": 4.651, "c": 8.95, "beta": 96.66}, "sites": [["Mg", "2e", 0.0326, 0.25, 0.2556], ["Mg", "2e", 0.6552, 0.25, 0.5795], ["Sn", "2e", 0.1741, 0.25, 0.5943], ["Sn", "2e", 0.5322, 0.25, 0.2172], ["Bi", "2e", 0.7969, 0.25, 0.9312]]}}, "values": {"formation_energy_eV_per_atom": -0.051, "energy_above_hull_meV_per_atom": 143, "cohesive_energy_eV_per_atom": 2.67, "band_gap_eV": 0.0, "states_at_fermi_level_per_eV_per_atom": 0.39, "unenhanced_sommerfeld_coefficient_mJ_per_K2_per_mol_of_atoms": 0.92, "density_g_per_cm3": 6.27, "volume_Å3_per_atom": 26.21, "magnetic_order": "none", "formation_energy_with_spin_orbit_eV_per_atom": -0.044, "band_gap_with_spin_orbit_eV": 0.0, "states_at_fermi_level_with_spin_orbit_per_eV_per_atom": 0.39, "dimensions_of_bonding": 3, "is_polar": false, "nearest_neighbours_Å": {"Mg–Sn": 3.02, "Mg–Bi": 3.1}, "neighbours": {"Mg1": "5 Sn at 3.04 to 3.30 Å, 3 Bi (2 at 3.10 and 1 at 3.11 Å) and 2 Mg at 3.27 Å", "Mg2": "7 Sn at 3.02 to 3.39 Å, 1 Bi at 3.15 Å and 4 Mg (2 at 3.27 and 2 at 3.35 Å)", "Sn1": "7 Mg at 3.02 to 3.39 Å and 4 Sn (2 at 3.29 and 2 at 3.57 Å)", "Sn2": "5 Mg at 3.17 to 3.30 Å, 3 Bi (1 at 3.22 and 2 at 3.34 Å) and 2 Sn at 3.29 Å", "Bi": "4 Mg (2 at 3.10, 1 at 3.11 and 1 at 3.15 Å), 3 Sn (1 at 3.22 and 2 at 3.34 Å) and 2 Bi at 3.58 Å"}, "lowest_mixture_of_other_formulas": [{"formula": "Mg3Bi2", "space_group": "P-3m1", "share_of_atoms": 0.5, "formation_energy_eV_per_atom": -0.31, "structure_is_from": "the Materials Project"}, {"formula": "Sn", "share_of_atoms": 0.35}, {"formula": "Mg2Sn", "space_group": "Fm-3m", "share_of_atoms": 0.15, "formation_energy_eV_per_atom": -0.262, "structure_is_from": "the Materials Project"}], "energy_above_that_mixture_meV_per_atom": 143}, "notes_on_the_results": {"notes": ["No lower state came from starting with parallel or opposed spins."], "on_the_method": {"known_error": "On compounds with a large volume per atom in our tests, it missed measured formation enthalpies by 0.06 eV per atom and volumes by 1.7% on average. Its competing phases and elements may have used any of our builds. Put on one zero, their energies agreed within 0.13 meV per atom in nine of ten, but about one magnetic run in fifty ended in another state."}}, "run_times": {"relaxation_and_ground_state": ["The learned potential PET-MAD, first guess at the structure, which DFT may not use (10 atoms): 16 s on 4 vCPUs (AMD EPYC).", "r²SCAN+rVV10 single point, 5 runs (10 atoms): from 9 s (120 k-points, light settings) to 17 s (36 k-points, spin-polarised) on 4 vCPUs (AMD EPYC), summing to 64 s.", "r²SCAN+rVV10 single point, 8 runs: from 9 s (10 atoms, 120 k-points, spin-polarised, light settings) to 17 s (20 atoms, 64 k-points, spin-polarised, light settings) on 16 vCPUs (AMD EPYC), summing to 93 s.", "r²SCAN+rVV10 relaxation (10 atoms, 144 k-points, 11 steps): 24 s on 16 vCPUs (AMD EPYC).", "r²SCAN+rVV10 single point with band energies (10 atoms, 180 k-points, bands at 226 k-points): 14 s on 16 vCPUs (AMD EPYC).", "r²SCAN+rVV10 single point with density of states (10 atoms, 80 k-points, 640-point k-mesh for the density of states): 13 s on 16 vCPUs (AMD EPYC).", "r²SCAN+rVV10+SOC single point with density of states (10 atoms, 80 k-points, 640-point k-mesh for the density of states): 38 s on 16 vCPUs (AMD EPYC).", "Together these used 54 vCPU-minutes."]}}